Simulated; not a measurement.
{"formula": "C20H26O16Zn2", "space_group": "P-1", "property": "Seebeck coefficient against doping and temperature", "of": {"carriers": "electrons"}, "method": {"name": "Boltzmann equation at a constant relaxation time, on HSE06's bands with spin–orbit coupling, as our own script fitted them to its levels and r²SCAN's", "program": "The DFT code and BoltzTraP2 26.3.1", "known_error": "In our only tests with gaps over 1 eV in r²SCAN, on three oxides and TiCoSb, whose gaps reach 2.2 eV, it fell short of all 14 measured coefficients, typically by a third. Our checks add no k-points between the lines that a note describes, so a value can occasionally be off by several times what they show, above all where many bands cross near an edge, as in a supercell."}, "notes": ["Each mass is that of one parabolic band with as many electrons and the same conductivity or Seebeck coefficient.", "The values without an axis are for grains of all orientations side by side. In so low a symmetry the axes are the conductivity's principal ones, which are found anew at each doping and temperature.", "While one sign of carrier conducts, the coefficient depends on how the relaxation time changes with energy, and not on its length. The second set of values has scattering in proportion to the density of states, which in doped crystals missed measurements by more, nearly always falling short, and sometimes had the wrong sign.", "The highest power factor is sought among the dopings of 10¹⁷ to 10²¹ per cm³ that give the coefficient the carriers' own sign, and leave the Fermi level within 0.5 eV of the gap.", "Doping only moves the Fermi level in the static crystal's bands, which is crude at 10²¹ per cm³. Phonon drag and polarons are left out, and whether the crystal can be so doped or so heated isn't calculated.", "The remaining notes are on the crystal's structure and ground state.", "The gap in r²SCAN+rVV10 is typically 20 to 30% too narrow, by our tests."], "structure": {"cell": {"a": 7.463, "b": 8.517, "c": 9.755, "alpha": 68.81, "beta": 77.68, "gamma": 85.86}, "sites": [["Zn", "2i", 0.0336, 0.1458, 0.1134], ["H", "2i", 0.1035, 0.1258, 0.5595], ["H", "2i", 0.1724, 0.5813, 0.9759], ["H", "2i", 0.2554, 0.5138, 0.6967], ["H", "2i", 0.2828, 0.6057, 0.2282], ["H", "2i", 0.3162, 0.8908, 0.0787], ["H", "2i", 0.2473, 0.8074, 0.5998], ["H", "2i", 0.2969, 0.7385, 0.899], ["H", "2i", 0.2783, 0.887, 0.2434], ["H", "2i", 0.3724, 0.0609, 0.3874], ["H", "2i", 0.4144, 0.0375, 0.6422], ["H", "2i", 0.4362, 0.3056, 0.0259], ["H", "2i", 0.4383, 0.1138, 0.0851], ["H", "2i", 0.466, 0.7094, 0.5866], ["C", "2i", 0.1485, 0.1933, 0.802], ["C", "2i", 0.1599, 0.3063, 0.2595], ["C", "2i", 0.153, 0.2523, 0.5312], ["C", "2i", 0.1825, 0.3083, 0.6419], ["C", "2i", 0.1878, 0.3617, 0.382], ["C", "2i", 0.2413, 0.473, 0.6065], ["C", "2i", 0.2525, 0.5238, 0.3449], ["C", "2i", 0.2772, 0.5801, 0.4571], ["C", "2i", 0.3756, 0.8007, 0.5233], ["C", "2i", 0.4684, 0.9704, 0.4439], ["O", "2i", 0.0816, 0.164, 0.2984], ["O", "2i", 0.1283, 0.2613, 0.8999], ["O", "2i", 0.146, 0.0364, 0.8315], ["O", "2i", 0.1881, 0.6874, 0.8901], ["O", "2i", 0.2151, 0.3968, 0.1248], ["O", "2i", 0.2669, 0.9579, 0.141], ["O", "2i", 0.3362, 0.7421, 0.411], ["O", "2i", 0.479, 0.7884, 0.9644]], "relaxed_in": "r²SCAN+rVV10", "starting_structure": "a measured one from the Crystallography Open Database"}, "values": {"net_doping_per_cm3": [1e+18, 1e+19, 1e+20, 1e+21], "seebeck_coefficient_microvolt_per_K": {"300 K": [-652, -454, -258, -68], "600 K": [-694, -495, -296, -82], "900 K": [-703, -504, -304, -85]}, "seebeck_coefficient_with_scattering_by_density_of_states_microvolt_per_K": {"300 K": [-618, -420, -229, -78], "600 K": [-687, -488, -290, -85], "900 K": [-701, -502, -303, -86]}, "seebeck_coefficient_by_axis_microvolt_per_K": {"best conducting": {"300 K": [-670, -472, -276, -78], "600 K": [-704, -505, -305, -88], "900 K": [-708, -510, -310, -88]}, "second": {"300 K": [-608, -410, -211, -6], "600 K": [-652, -453, -253, -41], "900 K": [-672, -473, -273, -59]}, "third": {"300 K": [-614, -416, -217, -30], "600 K": [-665, -466, -268, -65], "900 K": [-686, -487, -288, -76]}}, "conductivity_over_relaxation_time_1e18_per_ohm_m_s": {"300 K": [0.0068, 0.068, 0.66, 5.0], "600 K": [0.005, 0.05, 0.49, 3.8], "900 K": [0.0039, 0.039, 0.38, 2.9]}, "conductivity_over_relaxation_time_by_axis_1e18_per_ohm_m_s": {"best conducting": {"300 K": [0.014, 0.14, 1.4, 13], "600 K": [0.012, 0.12, 1.2, 9.8], "900 K": [0.0095, 0.094, 0.93, 7.5]}, "second": {"300 K": [0.0043, 0.043, 0.4, 1.6], "600 K": [0.0022, 0.022, 0.21, 1.2], "900 K": [0.0014, 0.014, 0.14, 0.86]}, "third": {"300 K": [0.0018, 0.018, 0.16, 0.75], "600 K": [0.00098, 0.0097, 0.092, 0.58], "900 K": [0.00068, 0.0068, 0.065, 0.45]}}, "fermi_level_above_the_conduction_band_bottom_eV": {"300 K": [-0.14, -0.08, -0.01, 0.08], "600 K": [-0.33, -0.21, -0.09, 0.07], "900 K": [-0.53, -0.35, -0.17, 0.05]}, "conductivity_mass_in_electron_masses": {"300 K": [4.2, 4.2, 4.3, 5.6], "600 K": [5.6, 5.7, 5.8, 7.3], "900 K": [7.3, 7.3, 7.5, 9.6]}, "seebeck_mass_in_electron_masses": {"300 K": [3.4, 3.4, 3.4, 2.3], "600 K": [2.4, 2.3, 2.3, 1.4], "900 K": [1.7, 1.7, 1.6, 0.99]}, "highest_power_factor_over_relaxation_time_1e10_W_per_m_K2_s": {"300 K": 5.2, "600 K": 5.5, "900 K": 4.5}, "doping_at_that_power_factor_per_cm3": {"300 K": 3e+20, "600 K": 3e+20, "900 K": 3e+20}, "seebeck_coefficient_at_that_power_factor_microvolt_per_K": {"300 K": -178, "600 K": -197, "900 K": -200}, "gap_of_these_bands_eV": 3.69}, "ground_state": {"method": "r²SCAN+rVV10", "program": "dft", "energy_above_hull_meV_per_atom": 138, "magnetic_order": "none"}, "notes_on_the_results": {"notes": ["The bands are r²SCAN's, corrected by a fit to HSE06's own levels at 36 k-points. Near the edges the fit misses a point that is left out of it by about 3 meV, on average.", "The bands have a gap of 3.69 eV.", "Within 0.3 eV of their bottom, the conduction bands have minima at the zone-boundary point k = (0.5, 0.5, 0.5) (one valley). Here k is in the reciprocal axes of the conventional cell. Valleys with a barrier of under 15 meV between them count as one. Where two bands cross, the interpolation can make the crossing look like a valley.", "The sums count the calculated bands' states within 1.2 eV of the band edges, with BoltzTraP2's limit on the Fermi function's argument (fd._FD_XMAX) set to 60. For the second set, our script finds the mean squared velocity at each energy in bins of 0.005 meV, on up to eight randomly shifted k-meshes.", "BoltzTraP2 interpolated the bands from 475 k-points that symmetry leaves distinct, and misses further points near the edges by about 1 meV. The crystal's lattice planes lie up to 8.9 Å apart, so each k-point near a band edge was put on a line of 16 across the zone, at right angles to those planes. As a check, the sums were repeated with lines of half as many, and with a Fourier series that is smoother from one line to the next, each time with other random shifts. That changes the given tables of Seebeck coefficients and conductivities by 1% or less, with a coefficient's size taken as at least 86 μV/K and at most 500."]}, "run_times": {"this_property": ["r²SCAN single point, 2 runs (64 atoms): 10 s (18 k-points) and 31 s (80 k-points) on 16 vCPUs (AMD EPYC).", "r²SCAN single point with band energies, 2 runs (64 atoms, 18 k-points): 24 s (bands at 69 k-points) and 26 s (bands at 94 k-points) on 16 vCPUs (AMD EPYC).", "r²SCAN+SOC single point with band energies, 4 runs (64 atoms, 18 k-points): from 20 s (bands at 28 k-points) to 1.9 min (bands at 36 k-points) on 16 vCPUs, summing to 4.4 min.", "Gaussian-process model of a hybrid's correction to the bands, 3 runs: 1 to 2 s each on 4 vCPUs (AMD EPYC), summing to 4 s.", "HSE06+SOC single point with band energies, 5 runs (64 atoms, 8 k-points, bands at 6 k-points, light settings): 2.0 to 3.0 min each on 32 vCPUs (Intel Xeon), summing to 14 min.", "r²SCAN+SOC single point with band energies, 6 runs (64 atoms, 18 k-points): from 2.3 min to 10 min (both of those: bands at 69 k-points) on 16 vCPUs (Intel Xeon), summing to 28 min.", "BoltzTraP2, band interpolation and Boltzmann transport, 3 runs (64 atoms, 8 bands): from 9 s (239 irreducible k-points) to 11 s (475 irreducible k-points) on 4 vCPUs (AMD EPYC), summing to 29 s.", "BoltzTraP2, band interpolation and search for valleys (64 atoms, 8 bands, 70 irreducible k-points): 2 s on 4 vCPUs (AMD EPYC).", "Together these used 17 vCPU-hours."]}}